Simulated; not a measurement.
{"formula": "CdFe2O4", "space_group": "Fd-3m", "property": "altermagnetism and spin splitting", "method": {"name": "r²SCAN+U (U = 2.5 eV on Fe)", "program": "dft", "known_error": "Its classing of a given order agreed with a second analysis for all 137 antiferromagnets in our tests, so it is as sure as the calculated order and structure."}, "notes": ["These values belong to the calculated collinear order, which may well not be the real one, and another order would have others.", "The remaining notes are on the crystal's structure and ground state.", "In our tests on oxides, the gap in r²SCAN with a U missed measured ones by 0.5 eV on average, and was about as often too wide as too narrow.", "r²SCAN+U can choose the wrong magnetic order, or give one to a crystal that really has none."], "caution": "The crystal's structure or ground state is in some doubt; see the notes after the results.", "structure": {"origin_choice": 2, "cell": {"a": 8.733}, "sites": [["Cd", "8a", 0.125, 0.125, 0.125], ["Fe", "16d", 0.5, 0.5, 0.5], ["O", "32e", 0.2673, 0.2673, 0.2673]], "relaxed_in": "r²SCAN+U (U = 2.5 eV on Fe)", "starting_structure": "a calculated one from the Materials Project"}, "values": {"is_altermagnet": false, "largest_spin_moment_within_a_sphere_μB": 4.02, "best_other_order_less_best_altermagnet_meV_per_magnetic_atom": -7.9}, "ground_state": {"method": "r²SCAN+U", "program": "dft", "energy_above_hull_meV_per_atom": 15, "magnetic_order": "antiferromagnetic"}, "notes_on_the_results": {"notes": ["In the calculated order, spins are opposed in 2/3 of the Fe–Fe pairs at 3.09 Å. The real crystal's pattern can be another.", "It isn't an altermagnet, since a translation takes one spin's atoms to the other's, which makes the two spins' bands the same at every k-point. Of the orders that were searched, the best altermagnet lies 7.9 meV per Fe higher. That compares the best order of each sort on the structure and k-points of the search's rougher runs, and so leaves out what each gains by relaxing.", "The remaining notes are on the crystal's structure and ground state.", "In its magnetic order, a distortion strains the crystal by up to 0.5%, which is averaged out in the structure that is given."]}}